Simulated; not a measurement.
{"formula": "YMg2Cu4", "space_group": "I4/mmm", "property": "plasma frequency and Fermi velocity", "method": {"name": "r²SCAN", "program": "The DFT code and BoltzTraP2 26.3.1", "known_error": "In our tests on 28 metals, its plasma frequencies missed the measured ones by 13% in the median and were mostly too high, most of all in the magnets Fe and FeSn, at 1.7 and 2.6 times the measured."}, "notes": ["BoltzTraP2 interpolated the bands from 405 irreducible k-points. The sums over the Fermi surface are at 300 K, without spin–orbit coupling. The plasma frequency is Drude's, unscreened. All electrons are taken to have one mean free path λ, which isn't calculated. Correlations that make electrons heavier are left out."], "structure": {"cell": {"a": 6.558, "c": 5.311}, "sites": [["Y", "2a", 0, 0, 0], ["Mg", "4d", 0, 0.5, 0.25], ["Cu", "8h", 0.3144, 0.3144, 0]], "relaxed_in": "r²SCAN", "starting_structure": "a calculated one from the Alexandria database"}, "values": {"plasma_frequency_eV": 5.55, "rms_fermi_velocity_1e5_m_per_s": 6.11, "resistivity_times_mean_free_path_1e-16_ohm_m2": 10.8, "lowest_plasma_frequency_eV": 5.5, "highest_plasma_frequency_eV": 5.57, "resistivity_times_mean_free_path_along_best_axis_1e-16_ohm_m2": 10.5, "resistivity_times_mean_free_path_along_worst_axis_1e-16_ohm_m2": 11.3}, "ground_state": {"method": "r²SCAN", "program": "dft", "energy_above_hull_meV_per_atom": 55, "magnetic_order": "none"}, "notes_on_the_results": {"notes": ["The plasma frequency is 5.57 eV in the ab plane and 5.50 along c, with a root mean square of 5.55. On their own k-mesh, these sums have 0.51 states per eV and atom at the Fermi level.", "The resistivity times λ is 10.5 × 10⁻¹⁶ Ω m² in the ab plane and 11.3 along c, with a harmonic mean of 10.8."]}, "run_times": {"this_property": ["r²SCAN single point with band energies, 2 runs (7 atoms, 360 k-points): 10 s (bands at 75 k-points) and 16 s (bands at 196 k-points) on 4 vCPUs (AMD EPYC).", "r²SCAN single point with band energies, 3 runs (7 atoms, 360 k-points): from 6 s to 16 s (both of those: bands at 320 k-points) on 16 vCPUs (AMD EPYC), summing to 33 s.", "BoltzTraP2, band interpolation and Boltzmann transport, 3 runs (7 atoms, 4 bands): from 9 s (75 irreducible k-points) to 11 s (405 irreducible k-points) on 4 vCPUs (Intel Xeon), summing to 29 s.", "Together these used 12 vCPU-minutes."]}}